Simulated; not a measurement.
{"formula": "CaZnBi2", "space_group": "P4/nmm", "property": "optical response and colour of a metal", "method": {"name": "r²SCAN+rVV10", "program": "dft", "known_error": "In our tests on 21 metals, its reflectance near 633 nm missed the measured one by 4 percentage points in the median, but by 19 to 28 in copper, TiN and AuAl₂, and in an earlier test by 38 in VN."}, "notes": ["The spectrum is that of independent particles, without local fields or spin–orbit coupling. The free electrons' damping isn't calculated, but taken as 0.1 eV. The transitions between bands are smeared by 0.1 eV, and their lifetimes, which would smooth peaks and dips, are left out.", "A reflectance is a flat surface's at normal incidence, and the colour is that of its mirror reflection in daylight. They and ε are means over polarisations. The film is free-standing and has that mean ε, and the sunlight is AM1.5G. The sphere is far smaller than the wavelength, and a value for a range is a mean over photon energy. The dip is the lowest clear local minimum from 390 to 750 nm, and its place is only rough.", "The lowest plasmon is taken as the first energy at which ε₁ rises through zero with an ε₂ under 2, or under 5 if that zero is sharp. The strongest peak of energy loss can lie far higher. Over 8 eV ε₁ often grazes zero, so the plasmon can be many eV wide, and another zero could have counted. Its energy hasn't been tested against measurement."], "structure": {"origin_choice": 2, "cell": {"a": 4.476, "c": 10.808}, "sites": [["Ca", "2c", 0.25, 0.25, 0.2612], ["Zn", "2a", 0.75, 0.25, 0], ["Bi", "2b", 0.75, 0.25, 0.5], ["Bi", "2c", 0.25, 0.25, 0.835]], "relaxed_in": "r²SCAN+rVV10", "starting_structure": "a calculated one from the Alexandria database"}, "values": {"unscreened_plasma_energy_of_free_electrons_eV": 4.63, "least_unscreened_plasma_energy_over_polarisations_eV": 1.17, "polarisation_of_plasmon_and_onset": "across c", "lowest_plasmon_eV": 13.57, "interband_onset_eV": null, "reflectance_percent": {"450 nm": 60, "550 nm": 49, "633 nm": 40, "650 nm": 39}, "permittivity_at_633_nm": {"ε1": 12, "ε2": 13}, "dip_in_reflectance": {"wavelength_nm": 670, "reflectance_percent": 38}, "interband_ε2": {"0.5 eV": 31, "0.75 eV": 13, "1 eV": 6.4, "1.25 eV": 5.5, "1.5 eV": 8.2, "2 eV": 13, "3 eV": 22, "5 eV": 7.5}, "colour_CIELAB": {"L*": 75, "a*": -3, "b*": -11, "C*": 11}, "sunlight_absorbed_by_an_opaque_piece_percent": 44, "daylight_through_a_10_nm_film_percent": 22, "width_of_hyperbolic_range_eV": 0.8, "absorption_of_a_small_sphere_in_water_um2_per_um3": {"400 to 700 nm": 8.7, "700 to 1350 nm": 7.7}, "mean_interband_ε2_from_800_to_2500_nm": 11}, "ground_state": {"method": "r²SCAN+rVV10", "program": "dft", "energy_above_hull_meV_per_atom": 39, "magnetic_order": "none"}, "notes_on_the_results": {"notes": ["The free electrons' plasma energy is 4.63 eV (5.6 across c and 1.2 along c). The plasmon is given for light polarised across c, where the crystal conducts best. That polarisation's ε₁ first rises through zero at 1.62 eV, but with an ε₂ of 8.8 that is too damped to count as a plasmon. The lowest zero that is sharp, or has little loss, is the plasmon at 13.57 eV.", "Up to 8 eV, the mean ε₂ of the transitions between bands has a local peak of 31 at 2.7 eV. For light polarised across c, the ε₂ of the transitions between bands is already over 1 at 0.3 eV, the lowest energy that is looked at, so no onset is given. A clear window, in which it stays under 1 just above the plasmon, is looked for only where the plasmon lies under 5 eV.", "At 633 nm, by axis, ε is 9.3 + 8.6i across c and 18 + 21i along c. Depending on the polarisation, it reflects 35% across c and 50% along c, a contrast of 15 points.", "Between 0.5 and 5 eV, a small sphere of it in water absorbs with its most prominent peak at 1.40 eV, where its cross-section for each volume is 14 μm² per μm³ and ε is −4.6 + 7.5i for the polarisation that absorbs most. By 5 eV that cross-section has risen further, to 68. The sphere's plasmon needs ε₁ near −3.5 and a small ε₂.", "From 0.54 eV to 1.34 eV the crystal is hyperbolic: ε₁ is negative for one polarisation and positive for another, and in both larger in size than ε₂. The loss matters least at 0.92 eV, where ε is −40 + 12i across c and 18 + 4.3i along c. Its lower end is set by the positive ε₁, and just beyond it ε is 11 + 11i along c. Its upper end is set by the negative ε₁, and just beyond it ε is −6.9 + 6.9i across c.", "The remaining notes are on the crystal's structure and ground state.", "Spin–orbit coupling takes the ground state's density of states at the Fermi level from 0.17 to 0.21 per eV per atom."]}, "run_times": {"this_property": ["r²SCAN+rVV10 single point with independent-particle optics (8 atoms, 294 k-points, 147-point k-mesh for the optics, 123 bands, k·p interpolation between the k-points): 75 s on 4 vCPUs (AMD EPYC)."]}}